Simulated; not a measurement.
{"formula": "Nb5Si3N", "space_group": "P6_3/mcm", "property": "optical response and colour of a metal", "method": {"name": "r²SCAN", "program": "dft", "known_error": "In our tests on 21 metals, its reflectance near 633 nm missed the measured one by 4 percentage points in the median, but by 19 to 28 in copper, TiN and AuAl₂, and in an earlier test by 38 in VN."}, "notes": ["The spectrum is that of independent particles, without local fields or spin–orbit coupling. The free electrons' damping isn't calculated, but taken as 0.1 eV. The transitions between bands are smeared by 0.1 eV, and their lifetimes, which would smooth peaks and dips, are left out.", "A reflectance is a flat surface's at normal incidence, and the colour is that of its mirror reflection in daylight. They and ε are means over polarisations. The film is free-standing and has that mean ε, and the sunlight is AM1.5G. The sphere is far smaller than the wavelength, and a value for a range is a mean over photon energy.", "The lowest plasmon is taken as the first energy at which ε₁ rises through zero with an ε₂ under 2, or under 5 if that zero is sharp. The strongest peak of energy loss can lie far higher. Over 8 eV ε₁ often grazes zero, so the plasmon can be many eV wide, and another zero could have counted. Its energy hasn't been tested against measurement."], "structure": {"cell": {"a": 7.499, "c": 5.374}, "sites": [["Nb", "4d", "1/3", "2/3", 0], ["Nb", "6g", 0.2327, 0, 0.25], ["Si", "6g", 0.5934, 0, 0.25], ["N", "2b", 0, 0, 0]], "relaxed_in": "r²SCAN", "starting_structure": "a calculated one from the Materials Project"}, "values": {"unscreened_plasma_energy_of_free_electrons_eV": 3.44, "least_unscreened_plasma_energy_over_polarisations_eV": 3.05, "polarisation_of_plasmon_and_onset": "along c", "lowest_plasmon_eV": 20.46, "interband_onset_eV": null, "reflectance_percent": {"450 nm": 46, "550 nm": 54, "633 nm": 56, "650 nm": 56}, "permittivity_at_633_nm": {"ε1": -1.4, "ε2": 21}, "interband_ε2": {"0.5 eV": 89, "0.75 eV": 67, "1 eV": 46, "1.25 eV": 39, "1.5 eV": 31, "2 eV": 21, "3 eV": 15, "5 eV": 13}, "plasmonic_quality_−ε1/ε2_at_633_nm": 0.07, "colour_CIELAB": {"L*": 78, "a*": 1, "b*": 7, "C*": 7}, "sunlight_absorbed_by_an_opaque_piece_percent": 41, "daylight_through_a_10_nm_film_percent": 24, "width_of_hyperbolic_range_eV": 0.0, "absorption_of_a_small_sphere_in_water_um2_per_um3": {"400 to 700 nm": 14, "700 to 1350 nm": 4.4}, "mean_interband_ε2_from_800_to_2500_nm": 51}, "ground_state": {"method": "r²SCAN", "program": "dft", "energy_above_hull_meV_per_atom": 3, "magnetic_order": "none"}, "notes_on_the_results": {"notes": ["The free electrons' plasma energy is 3.44 eV (3.1 across c and 4.1 along c). The plasmon is given for light polarised along c, where the crystal conducts best. That polarisation's ε₁ first rises through zero at 1.83 eV, but with an ε₂ of 20 that is too damped to count as a plasmon. The lowest zero that is sharp, or has little loss, is the plasmon at 20.46 eV.", "For light polarised along c, the ε₂ of the transitions between bands is already over 1 at 0.3 eV, the lowest energy that is looked at, so no onset is given. A clear window, in which it stays under 1 just above the plasmon, is looked for only where the plasmon lies under 5 eV.", "At 633 nm, by axis, ε is −2.7 + 22i across c and 1.1 + 20i along c. Depending on the polarisation, it reflects 58% across c and 53% along c, a contrast of 5 points.", "The absorption of a small sphere of it in water has no strong, clear peak between 0.5 and 5 eV, but rises to 37 μm² per μm³ by 5 eV. The sphere's plasmon needs ε₁ near −3.5 and a small ε₂.", "From 5.63 eV to 6.39 eV, ε₁ is negative for one polarisation and positive for another, and that is the widest of several such stretches. But to count as hyperbolic it has to be larger in size than ε₂ in both, and no such range is 0.05 eV wide. Within that stretch it comes nearest at 5.92 eV, where ε is −1.8 + 10i across c and 2.2 + 11i along c."]}, "run_times": {"this_property": ["r²SCAN single point with independent-particle optics (18 atoms, 288 k-points, 215 bands, k·p interpolation between the k-points): 2.6 min on 4 vCPUs (AMD EPYC)."]}}